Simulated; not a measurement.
{"formula": "Li3PaI7", "space_group": "Cm", "property": "band gap", "method": {"name": "HSE06, without phonons or spin–orbit coupling", "program": "dft", "known_error": "We have no test on such magnets, and in our tests on four magnetic dioxides of actinides HSE06 missed the measured gap by 0.3 eV on average."}, "notes": ["Whether the gap is direct is judged in the zone of the magnetic cell, which is twice as large as the crystal's primitive cell and folds its bands.", "Spin–orbit coupling, which is left out, splits a partly filled f shell, and may change this gap markedly.", "The remaining notes are on the crystal's structure and ground state.", "Few compounds of Pa have been made, so a missing competing phase is likelier than usual.", "A partly filled 5f shell has several states in r²SCAN, and a calculation can end in one that is up to 0.1 eV per atom above the lowest, with another gap and another ranking of the magnetic orders.", "r²SCAN puts the filled 5f levels of protactinium too high and the empty ones too low, so the real gap may be much wider than r²SCAN's, as it was by 1.5 to 2 eV in our tests of three dioxides.", "r²SCAN+rVV10 can choose the wrong magnetic order, or give one to a crystal that really has none."], "caution": "The crystal's structure or ground state is in some doubt; see the notes after the results.", "values": {"band_gap_eV": 3.22, "gap_type": "direct", "least_direct_gap_eV": 3.22, "band_gap_with_spin_orbit_eV": null}, "structure": {"cell": {"a": 14.061, "b": 8.47, "c": 9.837, "beta": 130.31}, "sites": [["Li", "2a", 0, 0, 0], ["Li", "4b", 0.0489, 0.266, 0.6627], ["Pa", "2a", 0.504, 0, 0.0928], ["I", "2a", 0.4435, 0, 0.7325], ["I", "2a", 0.5428, 0, 0.4375], ["I", "2a", 0.9602, 0, 0.6883], ["I", "4b", 0.1899, 0.2408, 0.2285], ["I", "4b", 0.3106, 0.2623, 0.9398]], "relaxed_in": "r²SCAN+rVV10", "starting_structure": "a calculated one from the Alexandria database"}, "ground_state": {"method": "r²SCAN+rVV10", "program": "dft", "energy_above_hull_meV_per_atom": 82, "band_gap_eV": 1.13, "band_gap_with_spin_orbit_eV": 0.94, "magnetic_order": "antiferromagnetic"}, "notes_on_the_results": {"notes": ["HSE06 with spin–orbit coupling isn't set up here for magnets. The change that the coupling makes in r²SCAN+rVV10 would leave a gap of 3.03 eV, but what it does to this partly filled shell there needn't hold in HSE06.", "The remaining notes are on the crystal's structure and ground state.", "The ground state's moments on protactinium are the spins alone, without the orbital moments that spin–orbit coupling brings. The real moments on protactinium, and their order, may be quite different, or they may vanish.", "The spins lie 8.2 Å or more apart and hardly couple, so they would be paramagnetic at all but the lowest temperatures.", "The ground state's band edges weren't searched for again with spin–orbit coupling, so its gap with that may be too wide."]}, "run_times": {"this_property": ["HSE06 single point with band energies, 2 runs (22 atoms, 8 k-points, bands at 4 k-points, spin-polarised): 15 to 18 min each on 32 vCPUs (Intel Xeon).", "PBEsol+U single point, 2 runs (22 atoms, 4 k-points, spin-polarised): 58 to 97 s each on 4 vCPUs (Intel Xeon).", "PBEsol+U search for the lowest filling of the orbitals (22 atoms, 4 k-points, spin-polarised, light settings): 4.0 min on 4 vCPUs (Intel Xeon).", "Together these used 18 vCPU-hours."]}}